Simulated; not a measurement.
{"title": "F• breaking the Ge–Si dimer bond of (*Si)₂(*SiF)GeF, from the Ge side, on Si₀.₅Ge₀.₅(100)-(2×1), with one F on each dimer atom, at site 3", "sort": "a radical's attack on a dimer bond", "process": "chemical etching, by neutral molecules or atoms in a vacuum, with no ions, light or solvent", "equation": "(*Si)₂(*SiF)GeF + F(g) → (*Si)₂GeF₂ + *SiF•", "notation": "A star marks an atom that is bound to the rest of the solid, a dot a dangling bond, and (g) one molecule or atom in the gas.", "surface": "Si₀.₅Ge₀.₅(100)-(2×1), with one F on each dimer atom. It was made from the H-ended face, with F in place of each H.", "molecules": ["F, fluorine atom"], "series": [{"series": "A radical breaks one of a surface atom's bonds (the surface: Si₀.₅Ge₀.₅(100)-(2×1), with one F on each dimer atom; the site: 3; the bond: to *SiF (a dimer bond); the atom's end groups: F; the atom's bonds to the solid: 3; the atom that the radical attacks: the reacting one)", "what_changes": "the etchant", "here": "F"}, {"series": "A radical breaks one of a surface atom's bonds (the etchant: F; the surface: Si₀.₅Ge₀.₅(100)-(2×1), with one F on each dimer atom; the site: 3; the atom's end groups: F; the atom's bonds to the solid: 3; the atom that the radical attacks: the reacting one; the kind of bond: one to the solid)", "what_changes": "the bond", "here": "to *SiF (a dimer bond)"}, {"series": "A radical breaks one of a surface atom's bonds (the etchant: F; the atom's end groups: F; the atom's bonds to the solid: 3; the atom that the radical attacks: the reacting one; the kind of bond: one to the solid)", "what_changes": "the surface and its site, and where an atom has unlike bonds the one that breaks", "here": "Si₀.₅Ge₀.₅(100)-(2×1), with one F on each dimer atom; site 3; (*Si)₂(*SiF)GeF; bond to *SiF (a dimer bond)"}, {"series": "A radical breaks one of a surface atom's bonds (the etchant: F; the surface: Si₀.₅Ge₀.₅(100)-(2×1), with one F on each dimer atom; the site: 3; the atom's end groups at first: F; the atom that the radical attacks: the reacting one; the kind of bond: one to the solid; the earlier steps' gas: F₂)", "what_changes": "the number of earlier steps on that atom, and where an atom has unlike bonds the one that breaks", "here": "0, (*Si)₂(*SiF)GeF, bond to *SiF (a dimer bond)"}, {"series": "A radical breaks one of a surface atom's bonds (the etchant: X; the surface: Si₀.₅Ge₀.₅(100)-(2×1), with one X on each dimer atom; the site: atom 50, (*Si)₂(*SiX)GeX; the bond: to *SiX (a dimer bond); the atom's end groups: X; the atom's bonds to the solid: 3; the atom that the radical attacks: the reacting one)", "what_changes": "the halogen X", "here": "F"}], "method": {"slab": "The slab was cut from the bulk crystal, with 7 atomic layers and an H-capped back. The lowest 2 layers and their H are held. For this record DFT relaxed all but the 32 held atoms of the slab's 80 (Ge₂₈Si₂₈H₁₆F₈), in a periodic cell of 11.07 by 11.07 Å at 90° (1.22 nm²) that is 25 Å high.", "dft": "Plane-wave PAW DFT, with a cutoff of 570 eV (around which the plane waves fade out), a 2×2 mesh of k-points shifted from Γ by 0.5 and 0.5 of a step, Gaussian smearing of 0.01 eV and a dipole correction. Each gas is one molecule in a box, at the same cutoff. Structures were converged on r²SCAN+rVV10's own forces, to 0.03 eV/Å unless a doubt says otherwise, by our optimiser, in which a learned potential only chooses the next point. Each energy is then a single point with a search for lower electronic states, magnetic ones included. The values in HSE06-D3(BJ), rev-vdW-DF2 and RPBE are such single points on r²SCAN+rVV10's structures, and not those methods' own minima or saddles. RPBE has no dispersion term, so can put a state that dispersion binds, as it does a large adsorbed molecule, far too high.", "search": "Paths were searched with the potential PET-MAD (PET-MAD-S 1.6, learned from r²SCAN without spin), with D3(BJ) added. From 1 choice of reacting atoms it relaxed 97 poses with the bonds half made, tried to climb from 4 of them to saddles, and drove the bonds from 10 other starts, and found 4 paths, repeats included. The lowest paths, if any, were then tried in DFT. Each saddle has a negative curvature in DFT, and was followed down on both sides. A lower path, or another reaction altogether, may exist. Beside those counts, a second search from 22 new starts, with another learned potential, offered DFT no further path. Paths that begin after some other reaction were refused. The lowest product was also sought by a second search, from new starts. Products with no other broken bond were also sought from every side of the bond. DFT's best path from those searches strayed from the named mechanism, with its top at -2.75 eV from the reactants apart in r²SCAN+rVV10. In a further try DFT led the etchant to the bond along 5 open lines, which PET-MAD had helped to choose. On a line, one of the etchant's atoms was held near points 0.2 Å apart while the rest relaxed roughly, and was then let go. Saddles were sought freely from the humps of any line that ended as asked. Of 5 starts, 1 gave the step's new bonds with no other change, and 4 took the etchant to another atom or bond. The path that is given came from that try.", "clusters": "A value “on a cluster” is the slab's in HSE06-D3(BJ), plus the named method's less HSE06-D3(BJ)'s on H12F3Ge5Si4, which is cut from each structure around the reacting atoms, with H on its 12 cut bonds. A gas is its own cluster. Those runs are the DFT code's, all-electron and scalar-relativistic, with the functionals in x2c-TZVPPall with added diffuse functions, and with no counterpoise correction. Whatever the cluster leaves out, such as most of a molecule's binding by dispersion, stays the hybrid's. As a test of the cut, the change from r²SCAN+rVV10 to HSE06-D3(BJ) in the reaction energy differs by 0.05 eV between cluster and slab, or 2% of that value.", "zero_point_terms": "They are harmonic, from the vibrations of 9 atoms at and around the reacting bonds, with all the others held.", "warnings": "The optimiser's points go through the program's interface for dynamics, which can warn of a trajectory's energy whenever the search jumps to an unrelated structure. A real change of electronic state at a given structure shows against its single point, and is then listed as a doubt."}, "known_errors": ["For five abstractions of H from silanes and germane by H or Br atoms in the gas, whose measured activation energies are 0.03 to 0.22 eV, r²SCAN+rVV10 and HSE06-D3(BJ) gave no barrier, and CCSD(T) on r²SCAN+rVV10's paths was 67% too low, so all missed our mark. The highest step of one atom's removal didn't predict the measured activation energies of eight whole etches of Si and SiO₂, and missed our mark. Three of those, all by halogens or their atoms, had a stage for which no path to a stable product was found, and the other five were off by 0.8 eV on average (about 80%).", "In a random 44 steps with a whole barrier, a harder search from another seed moved that by a mean 0.04 eV (3%), and lowered no highest saddle by over 0.05 eV, but in two it found only a barrier 0.3 or 0.5 eV (5 or 48%) higher. Of eight with a partial or stray path, it lowered one by 1.05 eV (75% of those barriers' mean). Of 11 with no barrier, it gave a saddle in one. ", "Energies are electronic ones, extrapolated to no smearing, with no zero-point, thermal or entropy terms and no spin–orbit coupling. They hold for this slab and coverage, and the slab's size wasn't varied for this case.", "A radical's barrier depends on the side from which it comes, and even a harder search can miss the best side. "], "doubts": ["Semilocal DFT spreads an unpaired electron too widely, which usually lowers a radical's barriers, and can remove them.", "The alloy is one random arrangement, with each layer half Ge and every dimer Si–Ge, whereas Ge gathers at a real face.", "Some of these results are doubtful; see the notes after them."], "reacting_bonds": {"mechanism_searched": "The radical binds to the reacting Ge atom, and the bond parts. An attack on the bond's other atom is another step.", "site_and_mechanism": "directly", "bonds_to_form": ["Ge50–F81"], "bonds_to_break": ["Ge50–Si53"]}, "outcome": "One saddle was found on the path. The etchant is already bound at the path's start. DFT had led it there from the gas along one line, which rose by no more than 0.06 eV. A free etchant may well be drawn to another atom first.", "values": [{"quantity": "barrier", "definition": "The energy of the saddle less that of the path's start.", "eV": {"r²SCAN+rVV10": 0.14, "HSE06-D3(BJ)": 0.17, "rev-vdW-DF2": 0.17, "RPBE": 0.16, "ωB97M-V on a cluster": null}, "agreement": "The slab's 3 methods with dispersion span 0.03 eV, or 21% of r²SCAN+rVV10's value.", "zero_point_term_to_add_eV": {"r²SCAN+rVV10": -0.01}}, {"quantity": "saddle's energy from the gas", "definition": "The energy of the saddle less that of the reactants apart. It's negative where the saddle lies below the gas's level.", "eV": {"r²SCAN+rVV10": -2.76, "HSE06-D3(BJ)": -2.36, "rev-vdW-DF2": -3.03, "RPBE": -2.53, "ωB97M-V on a cluster": -2.36}, "agreement": "The slab's 3 methods with dispersion agree on the sign, and span 0.67 eV, or 24% of r²SCAN+rVV10's value. RPBE, without dispersion, has the same sign as r²SCAN+rVV10.", "zero_point_term_to_add_eV": {"r²SCAN+rVV10": 0.03}}, {"quantity": "reverse barrier, for a part of the step", "definition": "The energy of the saddle less that of the path's end.", "eV": {"r²SCAN+rVV10": 0.46, "HSE06-D3(BJ)": 0.62, "rev-vdW-DF2": 0.31, "RPBE": 0.27, "ωB97M-V on a cluster": 0.67}, "agreement": "The slab's 3 methods with dispersion span 0.31 eV, or 67% of r²SCAN+rVV10's value.", "zero_point_term_to_add_eV": {"r²SCAN+rVV10": -0.02}}, {"quantity": "reaction energy", "definition": "The energy of the path's end less that of the reactants apart. It's negative where the step releases energy. The product is the minimum in which this path ends, and may not be the lowest.", "eV": {"r²SCAN+rVV10": -3.21, "HSE06-D3(BJ)": -2.98, "rev-vdW-DF2": -3.34, "RPBE": -2.8, "ωB97M-V on a cluster": -3.03}, "agreement": "The slab's 3 methods with dispersion agree on the sign, and span 0.36 eV, or 11% of r²SCAN+rVV10's value. RPBE, without dispersion, has the same sign as r²SCAN+rVV10.", "zero_point_term_to_add_eV": {"r²SCAN+rVV10": 0.04}}], "notes": ["A separate search over sites and conformers found no product of this equation alone that lies more than 0.05 eV below this path's.", "HSE06-D3(BJ)'s values, and those on a cluster that build on them, are less sure, since the program warned of the path's start (dispersion reference change).", "In HSE06-D3(BJ) the atoms' moments differ much from r²SCAN+rVV10's in the path's start.", "RPBE's values are less sure, since the program warned of the saddle (changed spin).", "ωB97M-V on a cluster gave no energy for the path's start. A closed shell or a doublet on the cluster can't stand for the slab's spin."], "states": {"about": "All of these are r²SCAN+rVV10's, unless a key names another method. An atom's number is its place in the cell, and a bonded neighbour is any atom within about 1.3 times the sum of the covalent radii, which at a saddle can be a mere contact. Energies count from the surface before the step, with any arriving gas far away. An imaginary wavenumber is from DFT's curvature along a direction that the optimiser's model gave, so its size is a lower limit. Bader's charges are left out where their basins were doubtful, and on a slab with covalent bonds between like atoms, where their signs can mislead. Löwdin's are on another scale, and are too positive by the electrons that their orbitals miss, as their mean shows. Atoms' moments are Hirshfeld's. A slab's gap and edges are those of the whole thin slab at its k-points, surface states and underside included, so they aren't the material's own. Those points omit Γ, so they can overstate even the slab's gap, and serve only to compare states. The dipole is the whole cell's, and is positive where its positive end is on top.", "in_order": [{"state": "the surface before the step", "is": "a minimum", "lengths_Å": {"Ge50–Si53": 2.46}, "bonded_neighbours_Å": {"Ge50": "F74 1.74, Si47 2.40, Si42 2.41, Si53 2.46", "Si53": "F77 1.59, Ge46 2.38, Ge45 2.39, Ge50 2.46"}, "loewdin_charges_e": {"Ge50": 0.53, "Si53": 0.78, "mean of all atoms": 0.04}, "gap_eV": {"r²SCAN+rVV10": 1.4, "HSE06-D3(BJ)": 1.82}, "band_edges_from_the_vacuum_eV": {"r²SCAN+rVV10": {"highest_filled": -7.02, "lowest_empty": -5.61}, "HSE06-D3(BJ)": {"highest_filled": -7.36, "lowest_empty": -5.54}}, "dipole_e_Å": -1.38}, {"state": "the arriving gas", "is": "an atom of F", "bonded_neighbours_Å": {"F81": "none"}, "loewdin_charges_e": {"F81": 0.0, "mean of all atoms": 0.0}, "moments_muB": {"molecule": 1.0, "F81": 1.0}}, {"state": "the path's start", "is": "a minimum", "energy_eV": -2.9, "lengths_Å": {"Ge50–F81": 1.8, "Ge50–Si53": 2.45}, "bonded_neighbours_Å": {"Ge50": "F74 1.74, F81 1.80, Si47 2.44, Si53 2.45, Si42 2.91", "Si53": "F77 1.59, Ge45 2.37, Ge46 2.39, Ge50 2.45", "F81": "Ge50 1.80"}, "loewdin_charges_e": {"Ge50": 0.89, "Si53": 0.78, "F81": -0.49, "mean of all atoms": 0.04}, "gap_eV": {"r²SCAN+rVV10": 0.0, "HSE06-D3(BJ)": 0.57}, "dipole_e_Å": -1.52}, {"state": "the saddle", "is": "a saddle", "energy_eV": -2.76, "lengths_Å": {"Ge50–F81": 1.76, "Ge50–Si53": 2.65}, "angles_deg": {"Si53–Ge50–F81": 80}, "imaginary_wavenumber_per_cm": 70, "bonded_neighbours_Å": {"Ge50": "F81 1.76, F74 1.80, Si47 2.39, Si42 2.57, Si53 2.65", "Si53": "F77 1.59, Ge45 2.38, Ge46 2.41, Ge50 2.65", "F81": "Ge50 1.76"}, "loewdin_charges_e": {"Ge50": 0.87, "Si53": 0.79, "F81": -0.46, "mean of all atoms": 0.04}, "moments_muB": {"cell": 1.0, "Si42": 0.19, "Si53": 0.18}, "gap_eV": {"r²SCAN+rVV10": 0.26, "HSE06-D3(BJ)": 0.58}, "dipole_e_Å": -1.5}, {"state": "the path's end", "is": "a minimum", "energy_eV": -3.21, "lengths_Å": {"Ge50–F81": 1.74, "Ge50–Si53": 3.48}, "bonded_neighbours_Å": {"Ge50": "F81 1.74, F74 1.77, Si47 2.39, Si42 2.39", "Si53": "F77 1.59, Ge46 2.36, Ge45 2.37", "F81": "Ge50 1.74"}, "loewdin_charges_e": {"Ge50": 1.01, "Si53": 0.77, "F81": -0.45, "mean of all atoms": 0.04}, "moments_muB": {"cell": 1.0, "Si53": 0.49}, "gap_eV": {"r²SCAN+rVV10": 1.18, "HSE06-D3(BJ)": 1.53}, "dipole_e_Å": -1.4}]}, "structures": {"about": "Positions in Å of the reacting groups and the atoms that hold them, with the vacuum along +z. The minima and saddles are r²SCAN+rVV10's. The slab is periodic in its plane, so two bonded atoms may be printed a cell apart.", "the path's start": "Si42 7.01 6.88 13.85; Ge45 9.65 4.19 13.84; Ge46 12.37 6.95 13.97; Si47 9.74 9.65 13.91; Ge50 9.20 7.86 15.49; Si53 10.61 5.88 15.19; F74 7.90 7.98 16.63; F77 11.07 5.33 16.60; F81 10.49 8.48 16.59", "the saddle": "Si42 6.98 6.81 13.82; Ge45 9.65 4.21 13.85; Ge46 12.31 6.96 13.99; Si47 9.78 9.68 13.87; Ge50 8.71 8.06 15.26; Si53 10.43 6.03 15.17; F74 7.19 8.86 15.77; F77 10.81 5.55 16.64; F81 9.44 8.21 16.85", "the path's end": "Si42 6.92 6.82 13.82; Ge45 9.66 4.18 13.85; Ge46 12.40 6.96 13.94; Si47 9.80 9.69 13.89; Ge50 8.25 8.34 15.10; Si53 10.70 5.87 15.17; F74 7.03 9.52 15.59; F77 11.18 5.34 16.59; F81 8.77 7.75 16.65"}, "notes_on_the_results": {"doubts": ["One of the potential's lowest adsorbed complexes reacted as DFT relaxed it, by this step or another, so there may be a way with no barrier.", "In the path's start the total moment doesn't fit the number of electrons, since levels are partly filled over the k-points. That is no true spin state of one reacting site.", "The single point of the saddle, whose energy is the one used, lies 0.05 eV below the run that made its structure, so the two are probably in different electronic states.", "The program warned of the electronic state or energy of the saddle (changed spin)."]}, "run_times": ["r²SCAN+rVV10 relaxation, with the learned potential PET-MAD choosing the steps, 6 runs (80 to 81 atoms): 42 to 1,646 s each on 16 vCPUs (AMD EPYC, Intel Xeon, Intel Xeon 6975P-C).", "r²SCAN+rVV10 single point, with a search for lower electronic states, 17 runs (80 to 81 atoms): 64 to 521 s each on 16 vCPUs (AMD EPYC, Intel Xeon, Intel Xeon 6975P-C).", "search for the step's paths with the learned potential PET-MAD and D3(BJ) (81 atoms): 2,046 s on 16 vCPUs (AMD EPYC).", "starts for a second search with the learned potential PET-MAD and D3(BJ) (81 atoms): 256 s on 8 vCPUs (AMD EPYC).", "searches for saddles and their ends with a learned potential, and not DFT (81 atoms): 33 s on one shared H100.", "r²SCAN+rVV10 relaxation of a molecule in the DFT code, with the learned potential PET-MAD choosing the steps (1 atoms): 19 s on 8 vCPUs (AMD EPYC).", "r²SCAN+rVV10 single point of a molecule in the DFT code, with a search for lower electronic states (1 atoms): 22 s on 8 vCPUs (AMD EPYC).", "r²SCAN+rVV10 search for saddles and their ends in the DFT code, with the learned potential PET-MAD choosing the steps, 3 runs (81 atoms): 1,897 to 2,260 s each on 16 vCPUs (AMD EPYC).", "search for the lowest product with the learned potential PET-MAD and D3(BJ) (81 atoms): 103 s on 16 vCPUs (Intel Xeon).", "first guesses at the step's saddles with the learned potential PET-MAD and D3(BJ) (81 atoms): 112 s on 16 vCPUs (Intel Xeon).", "relaxations with a learned potential, and not DFT (81 atoms): 37 s on one shared H100.", "checks of the proposed structures with the learned potential PET-MAD and D3(BJ) (81 atoms): 15 s on 8 vCPUs (AMD EPYC).", "rev-vdW-DF2 single point of a molecule in the DFT code, with a search for lower electronic states (1 atoms): 17 s on 8 vCPUs (AMD EPYC).", "RPBE single point of a molecule in the DFT code, with a search for lower electronic states (1 atoms): 8 s on 8 vCPUs (AMD EPYC).", "HSE06-D3(BJ) single point of a molecule in the DFT code, with a search for lower electronic states (1 atoms): 10 s on 8 vCPUs (AMD EPYC).", "rev-vdW-DF2 single point, with a search for lower electronic states (80 atoms): 61 s on 16 vCPUs (AMD EPYC).", "RPBE single point, with a search for lower electronic states (80 atoms): 67 s on 16 vCPUs (AMD EPYC).", "HSE06-D3(BJ) single point, with a search for lower electronic states (80 atoms): 24 s on one H200.", "rev-vdW-DF2 single points on 3 structures in the DFT code, with a search for lower electronic states, 2 runs (81 atoms): 269 to 460 s each on 16 vCPUs (AMD EPYC, Intel Xeon).", "RPBE single points on 3 structures in the DFT code, with a search for lower electronic states, 2 runs (81 atoms): 544 to 686 s each on 16 vCPUs (Intel Xeon).", "HSE06-D3(BJ) single points on 3 structures in the DFT code, with a search for lower electronic states (81 atoms): 74 s on one H200.", "r²SCAN+rVV10 force constants by finite differences in the DFT code, 7 runs (80 to 81 atoms): 453 to 2,990 s each on 16 vCPUs (AMD EPYC, Intel Xeon).", "r²SCAN+rVV10 force constants by finite differences in the DFT code (1 atoms): 24 s on 8 vCPUs (AMD EPYC).", "search for open lines to the bond with the learned potential PET-MAD and D3(BJ) (81 atoms): 528 s on 16 vCPUs (Intel Xeon).", "r²SCAN+rVV10 search for a direct attack in the DFT code, with the learned potential PET-MAD choosing the steps, 5 runs (81 atoms): 1,303 to 7,015 s each on 16 vCPUs (AMD EPYC, Intel Xeon).", "search for an intact product with the learned potential PET-MAD and D3(BJ) (81 atoms): 326 s on 16 vCPUs (AMD EPYC).", "HSE06-D3(BJ) single points on 3 structures in the DFT code, with a search for lower electronic states (81 atoms): 3,192 s on 16 vCPUs (AMD EPYC).", "single points of a molecule or a capped cluster in HSE06-D3(BJ), ωB97M-V, r²SCAN+rVV10, in a triple-zeta basis, in the DFT code, 4 runs (1 to 24 atoms): 3 to 143 s each on 8 vCPUs (AMD EPYC, Intel Xeon)."]}